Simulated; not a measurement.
{"property": "hyperfine couplings of a paramagnetic defect, as ESR and ENDOR would see them", "host": "monoclinic HfO₂", "formula": "HfO2", "defect": "N on a site of O next to N on a site of O", "symbol": "N_O–N_O", "charge": 3, "spin_S": "1/2", "lies_on": "site 2 of O's 2 kinds (3 Hf at a mean 2.08 Å in the crystal) and site 2 of O's 2 kinds (3 Hf at a mean 2.08 Å in the crystal)", "method": "Every coupling is calculated by DFT, and not measured, in the plane-wave PAW program VASP 6.6.1 (a patched build), with the tensors as in Szász, Hornos, Marsman and Gali (Phys. Rev. B 88, 075202). Each is under its method's name: the screened hybrid HSE06; DD-PBE0, an unscreened hybrid with a share of 1/ε∞ = 0.22 of exact exchange (with ε∞ from r²SCAN in our DFT code); the meta-GGA r²SCAN; or the GGA PBEsol. With less exact exchange a trapped carrier tends to spread further. The cell has 144 sites, on r²SCAN's lattice from our DFT code, with the Γ point alone, a cutoff of 400 eV and the PAW files Hf_sv, N and O. The starting structure and the spin came from an earlier search over sites, shapes and spins, in r²SCAN and HSE06 in our DFT code. HSE06 relaxed it at that spin, aiming at forces under 0.05 eV/Å. Each method was then made self-consistent at that one structure and spin, from HSE06's orbitals. The contact term includes VASP's perturbative term for the core's polarisation at N and O, which VASP finds with a GGA's potential in every method. It leaves out the frozen core's polarisation at Hf. No quadrupole coupling is given for Hf, as the field gradient there depends too much on the PAW file or on spin–orbit coupling. The calculation is scalar-relativistic, with no spin–orbit coupling, and so has no g shift and no orbital term. It has no vibrations either. Nuclear spins, moments and abundances are from EasySpin's table, after Stone (IAEA INDC(NDS)-0658 and 0650).", "lab_check": "For nuclei other than transition-metal guests' own, the method passed its check against 73 measured couplings of 45 centres: HSE06's median error in a coupling's size was 7%, with 65 within 30%. DD-PBE0's was 7%, r²SCAN's 10% and PBEsol's 19%. HSE06's median error in 16 measured quadrupole couplings' sizes was 8%, and 58 of 71 centres had the point group of their source's model. Signs weren't checked, and many of the measured values were read from abstracts or from others' tables. Another 8 measured centres have no finished calculation.", "known_error": "In tests in HSE06 on a few centres, the largest coupling of the atom with the most spin changed by up to 7% in a cell twice as large (5 centres, in SiC, AlN, Si₃N₄ and HfO₂), by up to 3% with a higher cutoff and finer grids (9 centres), and by under 1% when relaxed further (10). In the first two of those tests, weaker couplings changed by up to 11% and 6%. All of those were at the Γ point. For five more centres in smaller cells of InGaZnO₄, In₂O₃ and ZnO, three of them at a mean-value point, the higher cutoff and finer grids changed none by over 4%. In narrower gaps the spin reaches further, and the errors are larger: for Se⁺ in Si, in PBEsol, 512 sites on a mesh changed the nearest Si's coupling by about 20%, and a weaker one by over a factor of two. Each PAW file was tested on a few small radicals or free ions, against all-electron X2C in PySCF in the same functional, with the coupling's operator by our own code. Each isotope below has VASP's error in a for the worst test with s-like spin, and for the worst with pure p or d spin, whose a comes from polarisation alone, where there was such a test. Those errors are percentages of the all-electron HSE06 value, and a positive one lies on the side away from zero. With p or d spin, much of r²SCAN's and PBEsol's difference from HSE06 in a is this error in the core's treatment, so b and the atoms' spins compare the functionals more fairly. The field gradients weren't tested in that way. Quadrupole couplings of B, Zn, Ga, Ge and In may be somewhat off. Searching 61 defects again, with three times the random moves, found a lower state at 7 of their 183 stable charges (4%).", "definitions": "Couplings are for H = S·A·I, with the state's whole spin S, and include the sign of the isotope's magnetic moment. The isotropic part a is the contact term. The axial part b is half of the dipolar principal value of largest size, so an axial tensor has a + 2b along its axis and a − b across it. At g = 2, 28.0 MHz splits a line by 1 mT. Vzz is the electric field gradient's principal value of largest size, and η is |Vxx − Vyy|/|Vzz|. In the methods other than HSE06, b and Vzz are from the principal values whose axes lie nearest to HSE06's. An atom's spin is the net spin, in electrons, of all the space that is nearer to it than to any other atom, so a vacancy's is shared among its neighbours. The parts by angular momentum are those within its PAW sphere, which misses much of a diffuse orbital and can take in some of a neighbour's. Places are in Å from the defect's middle. They and the axes are in the Cartesian frame of the primitive cell below. A small v is a vacancy.", "structure_in_HSE06": {"in_words": "One N lies 0.97 Å from a 3-fold site of O, with 1 N at 1.18 Å, 3 Hf at 2.28 to 2.87 Å and 5 O at 2.59 to 2.81 Å. One N lies 0.96 Å from a 3-fold site of O, with 1 N at 1.18 Å, 3 Hf at 2.33 to 2.84 Å and 7 O at 2.46 to 2.98 Å. Those two atoms are 1.18 Å apart.", "atoms_as_element_x_y_z_spin": ["N -0.11 0.57 -0.12 0.39", "N 0.11 -0.57 0.12 0.41", "Hf -2.12 -0.16 0.67 0.07", "Hf 1.32 2.55 0.15 0.02", "O 0.43 -2.07 -1.80 0.00", "Hf 1.23 -2.79 0.03 0.01", "O -1.01 0.53 2.30 0.01", "O 2.28 0.96 -1.07 0.01", "O 1.80 1.06 1.59 0.00", "O -0.15 0.57 -2.72 0.00", "O 2.02 -1.63 1.72 0.01", "O -2.74 0.99 -1.00 0.02", "Hf 0.75 -0.45 2.88 0.00", "Hf -1.37 2.13 -2.16 0.00", "O -2.47 -1.57 -0.82 0.01", "O 0.37 3.07 -1.65 0.00", "O 2.74 -1.57 -0.86 0.01"]}, "spin_on_all_atoms_by_element": {"HSE06": {"Hf": 0.1, "N": 0.8, "O": 0.11}, "DD-PBE0": {"Hf": 0.1, "N": 0.79, "O": 0.11}, "r²SCAN": {"Hf": 0.1, "N": 0.78, "O": 0.12}, "PBEsol": {"Hf": 0.12, "N": 0.73, "O": 0.14}}, "isotopes": {"¹⁴N": {"I": "1", "γ/2π_MHz/T": 3.078, "Q_barn": 0.02044, "natural_abundance_percent": 99.632, "tests_on_radicals": {"with s-like spin": {"all_electron_a_in_HSE06_MHz": 127, "VASP's_error_percent": {"HSE06": 2, "r²SCAN": 13, "PBEsol": 5}}, "with pure p spin": {"all_electron_a_in_HSE06_MHz": 26.2, "VASP's_error_percent": {"HSE06": 6, "r²SCAN": 67, "PBEsol": 22}}, "VASP's_error_in_b_in_HSE06_percent": 3}}, "¹⁷⁷Hf": {"I": "7/2", "γ/2π_MHz/T": 1.728, "Q_barn": 3.37, "natural_abundance_percent": 18.6, "tests_on_radicals": {"with pure d spin": "none", "with s-like spin": {"all_electron_a_in_HSE06_MHz": 511, "VASP's_error_percent": {"HSE06": 10, "r²SCAN": 10, "PBEsol": 12}}, "VASP's_error_in_b_in_HSE06_percent": -7}}, "¹⁷O": {"I": "5/2", "γ/2π_MHz/T": -5.774, "Q_barn": -0.0256, "natural_abundance_percent": 0.038, "tests_on_radicals": {"with s-like spin": {"all_electron_a_in_HSE06_MHz": -275, "VASP's_error_percent": {"HSE06": 3, "r²SCAN": 15, "PBEsol": 6}}, "with pure p spin": {"all_electron_a_in_HSE06_MHz": -58.8, "VASP's_error_percent": {"HSE06": 5, "r²SCAN": 69, "PBEsol": 19}}, "VASP's_error_in_b_in_HSE06_percent": 2}}}, "about_the_shells": "No symmetry was imposed on the runs. The approximate point group has those of the crystal's operations that keep the nearby atoms within 0.07 Å (0.2 Å in a flexible network, if its bonds match), and the main spins and their couplings within 15%, in HSE06 or on a mesh if one was run. Spins and tensors are averaged over it, since the supercell and its k-point often have less symmetry than the defect. Where they split like nuclei by more than that, the group found is too low. A shell is the nuclei of one element that lie about as far from the defect's middle and whose principal values match within about 5% of the largest, by symmetry or by chance. Its values are their mean, and its place, neighbours and axis are those of one of them. Only the defect's own atoms, those with the most spin and the most strongly coupled are given, and none that lies nearly as close to the defect's image in the next cell. The values are for one frozen structure, whose spin can be gathered on fewer atoms than ESR finds. A real centre that hops or tunnels between like distortions shows their average, and one on another of the host's sites may differ.", "approximate_point_group": "C1", "shells": [{"nucleus": "¹⁴N", "count": 2, "role": "the defect's own and the one with the most spin in HSE06", "place_Å": "0.11 -0.57 0.12", "neighbours": "1 N at 1.18 Å and 3 Hf at 2.33 to 2.84 Å", "spin_on_each_atom": {"HSE06": 0.397, "DD-PBE0": 0.395, "r²SCAN": 0.388, "PBEsol": 0.366}, "spin_in_its_sphere_in_HSE06": {"s": 0.006, "p": 0.246}, "isotropic_a_MHz": {"HSE06": 6.4, "DD-PBE0": 5.7, "r²SCAN": 14.4, "PBEsol": 2.48}, "core's_part_of_a_in_HSE06_MHz": -20.9, "axial_b_MHz": {"HSE06": 21.9, "DD-PBE0": 21.7, "r²SCAN": 21.6, "PBEsol": 19.2}, "principal_values_in_HSE06_MHz": [50.3, -15.9, -15.2], "axis_of_b_in_HSE06": "0.99 0.08 -0.14", "quadrupole_coupling_eQVzz/h_MHz": {"HSE06": 4.14, "DD-PBE0": 4.09, "r²SCAN": 3.89, "PBEsol": 3.56}, "η_in_HSE06": 0.07}, {"nucleus": "¹⁷⁷Hf", "count": 1, "place_Å": "-2.12 -0.16 0.67", "from_the_nearest_atom_with_the_most_spin_Å": 2.28, "neighbours": "5 O at 2.00 to 2.11 Å and 2 N at 2.28 to 2.33 Å", "spin_on_each_atom": {"HSE06": 0.065, "DD-PBE0": 0.066, "r²SCAN": 0.068, "PBEsol": 0.078}, "spin_in_its_sphere_in_HSE06": {"p": 0.004, "d": 0.048}, "isotropic_a_MHz": {"HSE06": -27.4, "DD-PBE0": -26.2, "r²SCAN": -25.0, "PBEsol": -16.3}, "axial_b_MHz": {"HSE06": 10.2, "DD-PBE0": 10.3, "r²SCAN": 9.95, "PBEsol": 10.5}, "principal_values_in_HSE06_MHz": [-39.1, -36.2, -6.96], "axis_of_b_in_HSE06": "-0.11 0.96 -0.26"}, {"nucleus": "¹⁷⁷Hf", "count": 1, "place_Å": "1.32 2.55 0.15", "from_the_nearest_atom_with_the_most_spin_Å": 2.46, "neighbours": "6 O at 2.03 to 2.23 Å and 1 N at 2.46 Å", "spin_on_each_atom": {"HSE06": 0.02, "DD-PBE0": 0.02, "r²SCAN": 0.021, "PBEsol": 0.024}, "spin_in_its_sphere_in_HSE06": {"s": 0.001, "p": 0.002, "d": 0.014}, "isotropic_a_MHz": {"HSE06": 20.5, "DD-PBE0": 20.6, "r²SCAN": 19.7, "PBEsol": 22.1}, "axial_b_MHz": {"HSE06": 3.07, "DD-PBE0": 3.1, "r²SCAN": 2.9, "PBEsol": 3.22}, "principal_values_in_HSE06_MHz": [26.6, 17.6, 17.3], "axis_of_b_in_HSE06": "0.67 0.72 0.21"}, {"nucleus": "¹⁷O", "count": 1, "place_Å": "-2.74 0.99 -1.00", "from_the_nearest_atom_with_the_most_spin_Å": 2.81, "neighbours": "4 Hf at 2.11 to 2.29 Å", "spin_on_each_atom": {"HSE06": 0.016, "DD-PBE0": 0.017, "r²SCAN": 0.018, "PBEsol": 0.019}, "spin_in_its_sphere_in_HSE06": {"p": 0.01}, "isotropic_a_MHz": {"HSE06": -3.39, "DD-PBE0": -3.32, "r²SCAN": -4.7, "PBEsol": -2.63}, "core's_part_of_a_in_HSE06_MHz": 1.71, "axial_b_MHz": {"HSE06": -2.46, "DD-PBE0": -2.49, "r²SCAN": -2.64, "PBEsol": -2.65}, "principal_values_in_HSE06_MHz": [-8.31, -1.04, -0.82], "axis_of_b_in_HSE06": "0.99 0.14 0.02", "quadrupole_coupling_eQVzz/h_MHz": {"HSE06": 0.95, "DD-PBE0": 0.95, "r²SCAN": 0.97, "PBEsol": 0.9}, "η_in_HSE06": 0.08}, {"nucleus": "¹⁷O", "count": 1, "place_Å": "2.74 -1.57 -0.86", "from_the_nearest_atom_with_the_most_spin_Å": 2.98, "neighbours": "4 Hf at 2.14 to 2.26 Å", "spin_on_each_atom": {"HSE06": 0.013, "DD-PBE0": 0.013, "r²SCAN": 0.015, "PBEsol": 0.017}, "spin_in_its_sphere_in_HSE06": {"p": 0.009}, "isotropic_a_MHz": {"HSE06": -2.82, "DD-PBE0": -2.76, "r²SCAN": -3.76, "PBEsol": -2.4}, "core's_part_of_a_in_HSE06_MHz": 1.59, "axial_b_MHz": {"HSE06": -2.14, "DD-PBE0": -2.17, "r²SCAN": -2.45, "PBEsol": -2.52}, "principal_values_in_HSE06_MHz": [-7.09, -0.7, -0.67], "axis_of_b_in_HSE06": "0.83 -0.43 -0.35", "quadrupole_coupling_eQVzz/h_MHz": {"HSE06": -0.54, "DD-PBE0": -0.53, "r²SCAN": -0.47, "PBEsol": -0.5}, "η_in_HSE06": 0.72}, {"nucleus": "¹⁷O", "count": 1, "place_Å": "2.02 -1.63 1.72", "from_the_nearest_atom_with_the_most_spin_Å": 2.71, "neighbours": "4 Hf at 2.09 to 2.35 Å", "spin_on_each_atom": {"HSE06": 0.009, "DD-PBE0": 0.009, "r²SCAN": 0.01, "PBEsol": 0.011}, "spin_in_its_sphere_in_HSE06": {"p": 0.006}, "isotropic_a_MHz": {"HSE06": -3.99, "DD-PBE0": -3.98, "r²SCAN": -4.57, "PBEsol": -3.96}, "core's_part_of_a_in_HSE06_MHz": 1.0, "axial_b_MHz": {"HSE06": -1.55, "DD-PBE0": -1.57, "r²SCAN": -1.72, "PBEsol": -1.73}, "principal_values_in_HSE06_MHz": [-7.08, -2.44, -2.43], "axis_of_b_in_HSE06": "-0.46 0.65 -0.61", "quadrupole_coupling_eQVzz/h_MHz": {"HSE06": 0.68, "DD-PBE0": 0.68, "r²SCAN": 0.73, "PBEsol": 0.65}, "η_in_HSE06": 0.82}, {"nucleus": "¹⁷O", "count": 1, "place_Å": "-2.87 -1.65 1.81", "from_the_nearest_atom_with_the_most_spin_Å": 3.59, "neighbours": "4 Hf at 2.03 to 2.32 Å", "spin_on_each_atom": {"HSE06": 0.011, "DD-PBE0": 0.011, "r²SCAN": 0.012, "PBEsol": 0.014}, "spin_in_its_sphere_in_HSE06": {"p": 0.007}, "isotropic_a_MHz": {"HSE06": -3.23, "DD-PBE0": -3.2, "r²SCAN": -4.02, "PBEsol": -3.12}, "core's_part_of_a_in_HSE06_MHz": 1.23, "axial_b_MHz": {"HSE06": -1.62, "DD-PBE0": -1.65, "r²SCAN": -1.82, "PBEsol": -2.01}, "principal_values_in_HSE06_MHz": [-6.47, -1.74, -1.48], "axis_of_b_in_HSE06": "-0.19 0.84 -0.50", "quadrupole_coupling_eQVzz/h_MHz": {"HSE06": 0.94, "DD-PBE0": 0.93, "r²SCAN": 0.91, "PBEsol": 0.81}, "η_in_HSE06": 0.01}, {"nucleus": "¹⁷O", "count": 1, "place_Å": "2.28 0.96 -1.07", "from_the_nearest_atom_with_the_most_spin_Å": 2.6, "neighbours": "4 Hf at 2.14 to 2.24 Å", "spin_on_each_atom": {"HSE06": 0.01, "DD-PBE0": 0.01, "r²SCAN": 0.011, "PBEsol": 0.012}, "spin_in_its_sphere_in_HSE06": {"p": 0.005}, "isotropic_a_MHz": {"HSE06": -2.84, "DD-PBE0": -2.85, "r²SCAN": -3.68, "PBEsol": -2.65}, "core's_part_of_a_in_HSE06_MHz": 0.84, "axial_b_MHz": {"HSE06": -1.43, "DD-PBE0": -1.44, "r²SCAN": -1.61, "PBEsol": -1.58}, "principal_values_in_HSE06_MHz": [-5.69, -1.5, -1.33], "axis_of_b_in_HSE06": "0.98 -0.08 -0.16", "quadrupole_coupling_eQVzz/h_MHz": {"HSE06": -0.93, "DD-PBE0": -0.92, "r²SCAN": -0.89, "PBEsol": -0.86}, "η_in_HSE06": 0.11}], "agreement_between_methods": {"about": "Each is against HSE06. The overlap is 1 − Σ|s − s′|/Σ(|s| + |s′|) over all atoms, and is 1 where their spins are the same. The counts and the mean are over the shells above that have a principal value of 5 MHz or more in HSE06, and the mean is of the changes' sizes, in the principal value whose axis lies nearest to that of HSE06's largest. DD-PBE0 has nearly HSE06's share of exact exchange in this host, so their agreement is little test.", "DD-PBE0": {"overlap_of_the_atoms'_spins": 1.0, "shells_with_the_same_sign_of_a": "8 of 8", "same_strongest_shell": true, "mean_change_in_the_largest_principal_value_percent": 1}, "r²SCAN": {"overlap_of_the_atoms'_spins": 0.98, "shells_with_the_same_sign_of_a": "8 of 8", "same_strongest_shell": true, "mean_change_in_the_largest_principal_value_percent": 15}, "PBEsol": {"overlap_of_the_atoms'_spins": 0.94, "shells_with_the_same_sign_of_a": "8 of 8", "same_strongest_shell": true, "mean_change_in_the_largest_principal_value_percent": 10}}, "host_crystal": {"space_group": "P2_1/c", "primitive_cell_Å": ["5.1136 0.0000 -0.0068", "0.0000 5.1816 0.0000", "-0.8647 0.0000 5.2237"], "supercell_matrix": [[-1, 2, -1], [1, 2, 1], [2, -1, -1]], "nearest_image_Å": 12.4}, "run_times": ["a rough start in PBEsol or PBEsol+U, an HSE06 relaxation, and the couplings in HSE06 and then in the three other methods, in VASP (144 atoms): 10,462 s on 16 vCPUs (AMD EPYC)."]}